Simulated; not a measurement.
{"formula": "GdAl", "space_group": "Pm-3m", "property": "optical response and colour of a metal", "method": {"name": "r²SCAN", "program": "dft", "known_error": "In our tests on 21 metals, its reflectance near 633 nm missed the measured one by 4 percentage points in the median, but by 19 to 28 in copper, TiN and AuAl₂, and in an earlier test by 38 in VN."}, "notes": ["The spectrum is that of independent particles, without local fields or spin–orbit coupling. The free electrons' damping isn't calculated, but taken as 0.1 eV. The transitions between bands are smeared by 0.1 eV, and their lifetimes, which would smooth peaks and dips, are left out.", "A reflectance is a flat surface's at normal incidence, and the colour is that of its mirror reflection in daylight. They and ε are means over polarisations. The film is free-standing and has that mean ε, and the sunlight is AM1.5G. The sphere is far smaller than the wavelength, and a value for a range is a mean over photon energy. The dip is the lowest clear local minimum from 390 to 750 nm, and its place is only rough.", "The lowest plasmon is taken as the first energy at which ε₁ rises through zero with an ε₂ under 2, or under 5 if that zero is sharp. The strongest peak of energy loss can lie far higher. Over 8 eV ε₁ often grazes zero, so the plasmon can be many eV wide, and another zero could have counted. Its energy hasn't been tested against measurement.", "The remaining notes are on the crystal's structure and ground state.", "A real form can lie above another if it is made at high pressure or temperature. DFT can also misrank two forms, as r²SCAN puts rutile above anatase, and hcp Co above bcc.", "r²SCAN can choose the wrong magnetic order in a metal."], "caution": "Some of these results are doubtful; see the notes after them.", "values": {"unscreened_plasma_energy_of_free_electrons_eV": 3.21, "polarisation_of_plasmon_and_onset": "in the direction in which the crystal conducts best", "lowest_plasmon_eV": 13.45, "interband_onset_eV": null, "reflectance_percent": {"450 nm": 61, "550 nm": 60, "633 nm": 59, "650 nm": 59}, "permittivity_at_633_nm": {"ε1": 2.0, "ε2": 30}, "dip_in_reflectance": {"wavelength_nm": 490, "reflectance_percent": 56}, "interband_ε2": {"0.5 eV": 24, "0.75 eV": 15, "1 eV": 18, "1.25 eV": 35, "1.5 eV": 33, "2 eV": 30, "3 eV": 15, "5 eV": 4.7}, "colour_CIELAB": {"L*": 82, "a*": 1, "b*": 0, "C*": 1}, "sunlight_absorbed_by_an_opaque_piece_percent": 43, "daylight_through_a_10_nm_film_percent": 17, "width_of_hyperbolic_range_eV": null, "absorption_of_a_small_sphere_in_water_um2_per_um3": {"400 to 700 nm": 12, "700 to 1350 nm": 3.4}, "mean_interband_ε2_from_800_to_2500_nm": 24}, "structure": {"cell": {"a": 3.634}, "sites": [["Gd", "1a", 0, 0, 0], ["Al", "1b", 0.5, 0.5, 0.5]], "relaxed_in": "r²SCAN", "starting_structure": "a calculated one from the Materials Project"}, "ground_state": {"method": "r²SCAN", "program": "dft", "energy_above_hull_meV_per_atom": 71, "magnetic_order": "antiferromagnetic"}, "notes_on_the_results": {"notes": ["The free electrons' plasma energy is 3.21 eV (3.5 along a, 3.5 along b and 2.6 along c). The plasmon is given for light polarised in the direction in which the crystal conducts best. That polarisation's ε₁ first rises through zero at 0.69 eV, but with an ε₂ of 17 that is too damped to count as a plasmon. The lowest zero that is sharp, or has little loss, is the plasmon at 13.45 eV.", "Up to 8 eV, the mean ε₂ of the transitions between bands has local peaks of 36 at 1.4 eV and 6.1 at 6.6 eV. For light polarised in the direction in which the crystal conducts best, the ε₂ of the transitions between bands is already over 1 at 0.3 eV, the lowest energy that is looked at, so no onset is given. A clear window, in which it stays under 1 just above the plasmon, is looked for only where the plasmon lies under 5 eV.", "At 633 nm, depending on the polarisation, the reflectance runs from 58 to 60%, a contrast of 2 points.", "The absorption of a small sphere of it in water has no strong, clear peak between 0.5 and 5 eV, but rises to 113 μm² per μm³ by 5 eV. The sphere's plasmon needs ε₁ near −3.5 and a small ε₂.", "From 0.54 eV to 0.69 eV, ε₁ is negative for one polarisation and positive for another. But to count as hyperbolic it has to be larger in size than ε₂ in both, and no such range is 0.05 eV wide. Within that stretch it comes nearest at 0.63 eV, where ε is −6.2 + 20i along a and 6.6 + 24i along c.", "These are the figures of the magnetic order that is given, and can change much with that order. The plasma energy and colour can be far off if the moments are false. Its magnetic order, with its orbitals, has less symmetry than the structure, and so adds to any difference between polarisations. Domains, or warmth, would average that part out. r²SCAN misplaces the f levels of Gd, so the transitions from or to them are unreliable.", "The order of its spins splits polarisations that the structure makes alike, so its contrast between polarisations and any hyperbolic range may owe something to that order, and aren't given as values.", "The remaining notes are on the crystal's structure and ground state.", "Another structure of this formula, in space group Cmcm, lies 49 meV per atom below the crystal.", "In its magnetic order, a distortion strains the crystal by up to 1.6%, which is averaged out in the structure that is given."]}, "run_times": {"this_property": ["r²SCAN single point with independent-particle optics (4 atoms, 2,250 k-points, 75 bands, k·p interpolation between the k-points, spin-polarised): 2.5 min on 4 vCPUs (AMD EPYC)."]}}